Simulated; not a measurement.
{"formula": "SrCo2Al9", "space_group": "P6/mmm", "property": "surface energy and work function", "of": {"face": "(1 1 -2 0)", "termination": "half a plane of Al, with 2 Al at 0.57 Å and SrCo2Al3 at 1.96 Å beneath it as cut"}, "method": {"name": "r²SCAN on a slab", "program": "dft", "known_error": "In our r²SCAN tests, work functions were 0.2 eV too low on average and up to 0.7 (37 faces of 16 crystals), and five elements' mean surface energies within 21% of measurement; compounds' are untested."}, "notes": ["The slab has no spin, so any moment that Co would take up at the face is left out.", "The surface stress is rough: in our test on one face of a metal, it went from 0.8 to 1.9 N/m with the mesh and the thickness.", "The cut leaves half of one plane on each side, and a face that ends in a whole plane can have very different values.", "The cut breaks 22.6 Al–Al (2.81 to 2.93 Å), 22.6 Sr–Al (3.52 to 3.93 Å) and 3.8 Co–Al (2.27 Å) bonds per nm², for the two new faces together.", "The slab is bare and stoichiometric. A learned potential (PET-OMat) chose its cut and starting positions, from which r²SCAN relaxed it. A reconstruction may have been missed, and no other thickness was tried."], "values": {"surface_energy_J_per_m2": 1.53, "work_function_eV": 4.06, "tensile_surface_stress_averaged_over_directions_N_per_m": 0.5, "outer_atoms_move_out_from_slab_middle_A": {"Al": -0.18}}, "structure": {"cell": {"a": 7.85, "c": 3.899}, "sites": [["Sr", "1a", 0, 0, 0], ["Co", "2c", "1/3", "2/3", 0], ["Al", "3f", 0.5, 0, 0], ["Al", "6m", 0.2152, 0.4304, 0.5]], "relaxed_in": "r²SCAN", "starting_structure": "a calculated one from the Materials Project", "slab": {"atoms": 36, "thickness_A": 11.8, "surface_cell": {"a": 3.9, "b": 13.6, "gamma": 90.0}}}, "ground_state": {"method": "r²SCAN", "program": "dft", "energy_above_hull_meV_per_atom": 0, "magnetic_order": "none"}, "notes_on_the_results": {"notes": ["Another cut of this face gives 1.55 J/m², as the mean of its two sides."]}, "run_times": {"this_property": ["The learned potential PET-OMat, first guess at the structure, which DFT may not use (12 atoms): 5 s on 4 vCPUs (AMD EPYC).", "The learned potential PET-OMat, screening and relaxations of candidate slabs, 3 runs (at most 112 atoms): from 36 s (1 face) to 2.3 min (9 faces) on 16 vCPUs, summing to 3.6 min.", "r²SCAN relaxation in a fixed cell (24 atoms, 50 k-points, cell with vacuum, 5 steps): 89 s on 4 vCPUs (Intel Xeon 6975P-C).", "r²SCAN relaxation in a fixed cell, 4 runs (cell with vacuum, 5 steps): from 14 s (36 atoms, 25 k-points) to 1.7 min (48 atoms, 30 k-points) on 16 vCPUs, summing to 3.5 min.", "r²SCAN single point, 6 runs: from 11 s (12 atoms, 833 k-points) to 7.3 min (48 atoms, 56 k-points, cell with vacuum) on 4 vCPUs, summing to 12 min.", "r²SCAN single point, 3 runs (36 atoms, cell with vacuum): from 26 s (49 k-points) to 92 s (56 k-points) on 16 vCPUs (Intel Xeon), summing to 2.8 min.", "Together these used 3.6 vCPU-hours.", "These runs were for 5 cuts of its faces together."]}}